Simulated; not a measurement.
{"formula": "NaInSeS", "space_group": "I2_12_12_1", "property": "effective masses", "method": {"name": "r²SCAN+rVV10 without spin–orbit coupling or phonons, as the bare bands' conductivity masses, averaged over each edge's carriers at 300 K", "program": "The DFT code and BoltzTraP2 26.3.1", "known_error": "In our tests against HSE06 with spin–orbit coupling, r²SCAN's mean masses were 8% off for the electrons of 12 semiconductors and 13% off for the holes of nine, which were mostly too light."}, "notes": ["A carrier's mass is the harmonic mean over directions.", "The distance to the next band is the least at one k-point, among the states within 0.1 eV of the edge.", "Spin–orbit coupling on its heavy atoms can change the masses markedly.", "The remaining notes are on the crystal's structure and ground state.", "The gap in r²SCAN+rVV10 is typically 20 to 30% too narrow, by our tests."], "structure": {"cell": {"a": 6.614, "b": 6.742, "c": 9.832}, "sites": [["Na", "4c", 0, 0.25, 0.1028], ["In", "4c", 0, 0.25, 0.6214], ["Se", "4a", 0.7244, 0, 0.25], ["S", "4b", 0.25, 0.957, 0]], "relaxed_in": "r²SCAN+rVV10", "starting_structure": "a calculated one from the Open Quantum Materials Database"}, "values": {"electron_mass_mₑ": 0.27, "electron_masses_by_direction_mₑ": {"along c": 0.26, "along a": 0.27, "along b": 0.28}, "electron_density_of_states_mass_mₑ": 0.26, "effective_density_of_conduction_states_at_300_K_per_cm3": 3.3e+18, "conduction_bottom_at": "Γ", "distance_to_the_next_conduction_band_eV": 1.55, "hole_mass_mₑ": 0.81, "hole_masses_by_direction_mₑ": {"along c": 0.46, "along a": 1.2, "along b": 1.4}, "hole_density_of_states_mass_mₑ": 0.84, "effective_density_of_valence_states_at_300_K_per_cm3": 1.9e+19, "valence_top_at": "Γ", "distance_to_the_next_valence_band_eV": 0.34}, "ground_state": {"method": "r²SCAN+rVV10", "program": "dft", "energy_above_hull_meV_per_atom": 57, "magnetic_order": "none"}, "run_times": {"this_property": ["r²SCAN+rVV10 single point with band energies, 2 runs (8 atoms, 48 k-points): 11 s (bands at 48 k-points) and 13 s (bands at 80 k-points) on 4 vCPUs (AMD EPYC).", "r²SCAN+rVV10 single point with band energies, 4 runs (8 atoms, 48 k-points): from 13 s (bands at 135 k-points) to 16 s (bands at 320 k-points) on 16 vCPUs, summing to 58 s.", "BoltzTraP2, band interpolation and Boltzmann transport (8 atoms, 4 bands, 438 irreducible k-points): 16 s on 4 vCPUs (AMD EPYC).", "Together these used 18 vCPU-minutes."]}}